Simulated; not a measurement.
{"formula": "C4H2N5O6Rb", "space_group": "Pc", "property": "band gap", "method": {"name": "HSE06, without phonons or spin–orbit coupling, but for the values that name the coupling", "program": "dft", "known_error": "In our tests on 150 semiconductors to which it gave 1 to 4 eV, HSE06 missed the measured gap by 0.3 eV on average, and was up to about 1 eV too narrow in ionic ones."}, "notes": ["Coordinates of k are in the reciprocal axes of the conventional cell."], "values": {"band_gap_eV": 3.98, "gap_type": "indirect, but nearly direct", "valence_top_at": "zone-boundary point k = (0.5, 0.5, 0)", "conduction_bottom_at": "zone-boundary point k = (0, 0.5, 0)", "least_direct_gap_eV": 3.99, "least_direct_gap_at": "zone-boundary point k = (0.5, 0.5, 0)", "band_gap_with_spin_orbit_eV": 3.98}, "structure": {"cell": {"a": 7.883, "b": 5.096, "c": 12.103, "beta": 119.73}, "sites": [["Rb", "2a", -0.0052, 0.2073, 0.001], ["C", "2a", 0.0474, 0.2539, 0.7171], ["C", "2a", 0.2156, 0.4119, 0.8086], ["C", "2a", 0.4372, 0.3053, 0.384], ["C", "2a", 0.5558, 0.4116, 0.6111], ["O", "2a", 0.0074, 0.0602, 0.7727], ["O", "2a", 0.3358, 0.1239, 0.6045], ["O", "2a", 0.6038, 0.1724, 0.7852], ["O", "2a", 0.7126, 0.2214, 0.1098], ["O", "2a", 0.8026, 0.4062, 0.2933], ["O", "2a", 0.9561, 0.3005, 0.6032], ["N", "2a", 0.2943, 0.375, 0.9324], ["N", "2a", 0.2977, 0.3926, 0.2742], ["N", "2a", 0.4374, 0.4428, 0.4804], ["N", "2a", 0.497, 0.2272, 0.6716], ["N", "2a", 0.6958, 0.4028, 0.1764], ["H", "2a", 0.5379, 0.1476, 0.3992], ["H", "2a", 0.8891, 0.0419, 0.2088]], "relaxed_in": "r²SCAN+rVV10", "starting_structure": "a measured one from the Crystallography Open Database"}, "ground_state": {"method": "r²SCAN+rVV10", "program": "dft", "energy_above_hull_meV_per_atom": 517, "band_gap_eV": 3.06, "magnetic_order": "none"}, "notes_on_the_results": {"notes": ["Spin–orbit coupling doesn't change the gap in r²SCAN on this structure, and so is taken not to change HSE06's."]}, "run_times": {"this_property": ["HSE06 single point with band energies (36 atoms, 18 k-points, bands at 7 k-points): 64 s on 16 vCPUs (AMD EPYC).", "r²SCAN single point (36 atoms, 24 k-points): 31 s on 4 vCPUs (AMD EPYC).", "r²SCAN single point (36 atoms, 96 k-points): 19 s on 16 vCPUs (AMD EPYC).", "r²SCAN single point with band energies, 3 runs (36 atoms, 24 k-points): from 12 s (bands at 10 k-points) to 25 s (bands at 73 k-points) on 16 vCPUs (AMD EPYC), summing to 58 s.", "r²SCAN+SOC single point with band energies (36 atoms, 24 k-points, with a search for the band edges over many further k-points): 1.9 min on 16 vCPUs (AMD EPYC).", "Together these used 70 vCPU-minutes.", "Of these, the runs added for a study of the band edges with spin–orbit coupling (methods run: r²SCAN, r²SCAN+SOC) used 53 vCPU-minutes.", "A calculation may also rest on runs that weren't added for it."]}}